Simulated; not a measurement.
{"material": "amorphous Al₇₆Si₁₂Zr₁₂ oxide", "family": "optical oxide films and glasses", "design": {"base": "Al", "second": "Si", "second_percent": 12, "third": "Zr", "third_percent": 12, "fourth": null, "fourth_percent": 0}, "nominal_atomic_percent": {"Al": 29.01, "O": 61.83, "Si": 4.58, "Zr": 4.58}, "method": "One cell of this glass, which learned potentials quenched from the melt and DFT then relaxed. One cell's values scatter about the glass's. Springs kept the hot anions from pairing. So fast a quench leaves more disorder than a real glass has, and the composition may really crystallise or unmix. VASP then calculated the cells in r²SCAN+rVV10 at one k-point, without spin. A cell counts as relaxed if no force is over 0.15 eV/Å. A learned potential proposes how the ions follow a strain or a field, and directions in which it slides are pinned. That can leave one cell's modulus a fifth too high. The moduli are Voigt's averages, an upper bound. Neighbours are counted within 1.32 times the cation's usual distance to its three nearest anions, and their means are over the cations. The mean bond length averages each kind of bond's median. The formation energy is from the elements' crystals and molecules, whose runs had their own cutoff and k-meshes, with no correction. The electrons' responses are plain r²SCAN's. The spectrum is of independent electrons on a finer mesh, with the empty bands raised by HSE06's shift. Tauc's line is fitted where α is 30,000 to 200,000 per cm, and no gap is given where it ends well below the cells' lowest transitions. The index is at 633 nm, from ε∞ in a finite field, with that spectrum's dispersion.", "check_against_measurements": {"summary": "Against measurements on dense films and bulk glasses of oxides and oxynitrides, this method's mean error, and its root-mean-square error in a change, were: density 1% low and 5% (45 cases); Young's modulus 18% low and 21% (29 cases); index 1% high and 3% (34 cases); dielectric constant κ 3% low and 37% (76 cases); Tauc gap 13% low and 23% (31 cases, and 1 with no value). Over amorphous materials of all sorts, they were 1% high and 2% for 50 bond lengths, and 1% high and 13% for 53 coordination numbers. No formation energy or thermal conductivity was compared.", "properties": {"density": {"bar": "met", "least_change_taken_as_resolved": "12%"}, "Young's modulus": {"bar": "missed, with an error in a change of 21% (23% among films), against a bar of 11% and 64% for predicting no change", "least_change_taken_as_resolved": "26%"}, "refractive index": {"bar": "missed, with an error in a change of 4.1% among films, against a bar of 3.5% and 19% for predicting no change", "least_change_taken_as_resolved": "7%"}, "dielectric constant κ": {"bar": "missed, with an error in a change of 37% (45% among films), against a bar of 15% and 90% for predicting no change", "least_change_taken_as_resolved": "57%"}, "Tauc gap": {"bar": "missed, with an error in a change of 23%, against a bar of 9% and 39% for predicting no change", "least_change_taken_as_resolved": "26%"}, "mean bond length": {"bar": "missed, with an error in a change of 2.7% among films, against a bar of 2% and 22% for predicting no change", "least_change_taken_as_resolved": "4%"}, "mean coordination number": {"bar": "missed, with an error in a change of 13% (15% among films), against a bar of 10% and 69% for predicting no change", "least_change_taken_as_resolved": "17%"}}}, "atoms_in_the_cell": {"Al": 28, "O": 60, "Si": 4, "Zr": 5}, "density_g_per_cm3": 3.433, "youngs_modulus_gpa": 149.518, "mean_coordination": 4.757, "mean_bond_length_angstrom": 1.849, "formation_energy_ev_per_atom": -3.249, "static_dielectric_constant": 8.759, "refractive_index": 1.734, "tauc_gap_ev": 5.52, "bulk_modulus_gpa": 110.381, "shear_modulus_gpa": 58.67, "electronic_dielectric_constant": 2.953, "hse06_gap_between_levels_at_gamma_ev": 5.484, "failures": [], "structure_from_the_learned_potential": {"cubic_cell_side_angstrom": 10.342, "positions_angstrom": {"Al": [[9.184, 9.98, 8.714], [0.167, 6.154, 1.169], [5.906, 6.916, 5.621], [0.394, 9.108, 1.366], [2.233, 5.31, 9.676], [7.506, 5.472, 4.0], [6.464, 8.901, 10.052], [2.364, 2.491, 3.612], [5.665, 6.138, 8.779], [10.072, 4.514, 3.982], [6.002, 2.333, 6.221], [0.5, 1.417, 6.31], [5.948, 7.947, 2.56], [3.262, 6.383, 6.906], [0.242, 3.304, 8.823], [9.992, 10.064, 4.029], [0.739, 5.437, 6.943], [2.804, 2.918, 6.777], [0.656, 8.516, 6.591], [4.991, 0.975, 8.53], [8.883, 7.233, 8.6], [6.267, 3.891, 2.24], [4.495, 4.459, 4.8], [0.219, 7.206, 3.877], [8.142, 2.028, 7.815], [8.544, 4.652, 6.646], [7.722, 6.383, 0.52], [3.024, 10.211, 6.565]], "O": [[5.987, 8.702, 5.763], [4.787, 3.598, 1.355], [1.573, 6.994, 6.465], [1.201, 2.442, 7.617], [3.684, 1.305, 7.395], [2.516, 4.71, 6.779], [8.429, 10.302, 3.285], [4.228, 7.494, 2.31], [5.498, 9.615, 3.192], [5.23, 7.452, 9.882], [0.508, 2.682, 0.082], [5.051, 6.554, 7.196], [2.071, 7.826, 3.613], [4.579, 3.307, 6.094], [0.795, 4.975, 8.748], [0.79, 2.936, 2.891], [7.04, 7.914, 1.178], [3.8, 9.945, 5.005], [1.116, 5.61, 3.724], [7.379, 6.245, 9.099], [7.689, 2.854, 6.08], [8.933, 3.568, 8.147], [2.078, 2.136, 5.315], [5.959, 4.398, 3.872], [1.928, 5.868, 1.005], [8.472, 3.745, 3.723], [3.031, 6.571, 8.801], [6.549, 2.162, 2.543], [5.458, 4.464, 9.229], [10.143, 8.557, 4.983], [10.155, 8.578, 8.134], [0.931, 10.061, 2.779], [1.306, 10.155, 6.321], [2.999, 3.771, 9.686], [9.88, 1.307, 4.826], [4.111, 6.183, 5.011], [9.147, 6.109, 4.007], [6.373, 1.686, 7.794], [7.172, 5.555, 5.851], [6.515, 6.986, 3.879], [9.368, 0.8, 7.324], [9.394, 6.171, 7.264], [10.171, 4.318, 5.796], [7.198, 5.223, 1.693], [5.214, 9.722, 9.03], [4.772, 1.913, 9.985], [1.985, 8.825, 0.706], [9.587, 9.964, 0.355], [3.363, 1.248, 2.748], [6.905, 0.161, 0.784], [4.238, 9.765, 0.989], [3.267, 4.038, 3.619], [6.148, 0.99, 5.063], [3.066, 8.922, 7.725], [9.415, 6.74, 10.282], [10.237, 7.612, 2.154], [8.967, 1.968, 1.662], [7.851, 8.803, 8.924], [9.844, 4.604, 1.599], [8.408, 1.264, 9.455]], "Si": [[5.432, 9.851, 4.827], [8.418, 0.776, 0.664], [4.506, 3.548, 10.097], [10.246, 3.044, 1.506]], "Zr": [[3.52, 8.494, 9.594], [3.017, 9.376, 2.662], [8.006, 1.784, 4.03], [2.928, 6.08, 3.002], [5.082, 1.14, 1.587]]}}, "structure_relaxed_by_dft": {"cubic_cell_side_angstrom": 10.338, "positions_angstrom": {"Al": [[9.178, 9.977, 8.708], [0.17, 6.155, 1.18], [5.921, 6.92, 5.624], [0.386, 9.102, 1.372], [2.23, 5.32, 9.668], [7.506, 5.472, 3.994], [6.457, 8.899, 10.045], [2.367, 2.484, 3.605], [5.666, 6.136, 8.774], [10.068, 4.507, 3.989], [6.005, 2.344, 6.216], [0.499, 1.421, 6.302], [5.944, 7.944, 2.56], [3.272, 6.369, 6.888], [0.243, 3.3, 8.821], [9.983, 10.055, 4.035], [0.745, 5.434, 6.939], [2.802, 2.92, 6.766], [0.663, 8.514, 6.591], [4.987, 0.977, 8.526], [8.887, 7.23, 8.601], [6.272, 3.889, 2.241], [4.497, 4.458, 4.792], [0.228, 7.196, 3.889], [8.135, 2.027, 7.817], [8.54, 4.653, 6.653], [7.723, 6.386, 0.527], [3.015, 10.218, 6.564]], "O": [[6.013, 8.706, 5.753], [4.792, 3.633, 1.35], [1.578, 6.991, 6.457], [1.201, 2.441, 7.612], [3.682, 1.315, 7.391], [2.515, 4.706, 6.774], [8.425, 10.3, 3.272], [4.229, 7.488, 2.309], [5.494, 9.612, 3.19], [5.229, 7.443, 9.881], [0.5, 2.656, 0.075], [5.058, 6.567, 7.192], [2.075, 7.813, 3.619], [4.576, 3.312, 6.092], [0.797, 4.97, 8.742], [0.792, 2.923, 2.885], [7.034, 7.915, 1.177], [3.804, 9.937, 5.014], [1.117, 5.596, 3.706], [7.38, 6.237, 9.105], [7.695, 2.86, 6.08], [8.927, 3.568, 8.154], [2.078, 2.133, 5.307], [5.966, 4.385, 3.877], [1.927, 5.878, 1.0], [8.472, 3.743, 3.716], [3.039, 6.565, 8.783], [6.539, 2.159, 2.537], [5.437, 4.454, 9.19], [10.137, 8.55, 4.986], [10.157, 8.579, 8.135], [0.926, 10.053, 2.787], [1.299, 10.156, 6.297], [2.981, 3.772, 9.713], [9.871, 1.305, 4.824], [4.113, 6.178, 5.012], [9.148, 6.104, 4.012], [6.372, 1.683, 7.786], [7.176, 5.554, 5.855], [6.508, 6.977, 3.877], [9.366, 0.805, 7.324], [9.398, 6.172, 7.266], [10.168, 4.314, 5.799], [7.201, 5.232, 1.71], [5.211, 9.715, 9.019], [4.774, 1.918, 9.981], [1.979, 8.816, 0.718], [9.579, 9.959, 0.358], [3.359, 1.239, 2.746], [6.89, 0.155, 0.785], [4.242, 9.752, 0.982], [3.272, 4.029, 3.61], [6.143, 0.998, 5.059], [3.025, 8.947, 7.742], [9.418, 6.749, 10.287], [10.237, 7.608, 2.168], [8.952, 1.972, 1.664], [7.848, 8.795, 8.921], [9.845, 4.6, 1.586], [8.39, 1.26, 9.455]], "Si": [[5.434, 9.854, 4.825], [8.406, 0.771, 0.671], [4.499, 3.55, 10.094], [10.241, 3.037, 1.501]], "Zr": [[3.512, 8.491, 9.592], [3.007, 9.364, 2.652], [8.0, 1.784, 4.024], [2.931, 6.07, 2.99], [5.077, 1.131, 1.585]]}}, "run_times": ["melt and quench on the learned potential PET-MAD-S 1.6 (with VASP's single points, to correct its pressure), 6 runs (97 to 102 atoms): 5,709 to 7,034 s each on 4 vCPUs (AMD EPYC).", "r²SCAN+rVV10 relaxation in VASP, 6 runs (97 to 102 atoms): 236 to 510 s each on 16 vCPUs (AMD EPYC, Intel Xeon).", "r²SCAN response to a field in VASP, 4 runs (97 to 102 atoms): 1,062 to 1,237 s each on 16 vCPUs (AMD EPYC, Intel Xeon).", "r²SCAN+rVV10 force constants in VASP, 4 runs (97 to 102 atoms): 371 to 645 s each on 16 vCPUs (AMD EPYC).", "r²SCAN+rVV10 elastic constants in VASP, 6 runs (97 to 102 atoms): 514 to 986 s each on 16 vCPUs (AMD EPYC, Intel Xeon).", "HSE06 levels in VASP, 4 runs (97 to 102 atoms): 78 to 164 s each on 16 vCPUs (AMD EPYC, Intel Xeon).", "r²SCAN optical spectrum in VASP, 4 runs (97 to 102 atoms): 243 to 668 s each on 16 vCPUs (AMD EPYC, Intel Xeon)."]}